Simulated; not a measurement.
{"formula": "BaMg3GeN4", "space_group": "Cm", "property": "electric field gradients and quadrupole couplings", "method": {"name": "r²SCAN", "program": "dft", "known_error": "In our tests on 74 crystals, 83 quadrupole couplings of various elements lay typically 10% from the measured ones, and within 25% four times in five, though small ones can be far off."}, "notes": ["The gradients are for atoms at rest. Vzz is the tensor's principal value of largest size. A coupling is the size of eQVzz/h, for the isotope's tabulated quadrupole moment Q (Stone, IAEA, INDC(NDS)-0833, 2021). A site's number counts its element's sites in the structure's order.", "The remaining notes are on the crystal's structure and ground state.", "The gap in r²SCAN is typically 20 to 30% too narrow, by our tests."], "values": {"sites": {"Ba": {"Vzz_1e21_V_per_m2": -8.72, "asymmetry": 0.01, "isotope": "137Ba", "quadrupole_coupling_size_MHz": 49.8, "highest_NQR_line_MHz": 24.9}, "Mg1": {"Vzz_1e21_V_per_m2": 3.68, "asymmetry": 0.51, "isotope": "25Mg", "quadrupole_coupling_size_MHz": 17.7, "highest_NQR_line_MHz": 5.07}, "Mg2": {"Vzz_1e21_V_per_m2": 1.05, "asymmetry": 0.27, "isotope": "25Mg", "quadrupole_coupling_size_MHz": 5.04, "highest_NQR_line_MHz": 1.49}, "Mg3": {"Vzz_1e21_V_per_m2": 3.64, "asymmetry": 0.27, "isotope": "25Mg", "quadrupole_coupling_size_MHz": 17.5, "highest_NQR_line_MHz": 5.19}, "Ge": {"Vzz_1e21_V_per_m2": -10.4, "asymmetry": 0.08, "isotope": "73Ge", "quadrupole_coupling_size_MHz": 49.4, "highest_NQR_line_MHz": 8.23}, "N1": {"Vzz_1e21_V_per_m2": -1.18, "asymmetry": 0.69, "Vzz_axis": "along b", "isotope": "14N", "quadrupole_coupling_size_MHz": 0.585, "highest_NQR_line_MHz": 0.539}, "N2": {"Vzz_1e21_V_per_m2": 6.59, "asymmetry": 0.62, "Vzz_axis": "along b", "isotope": "14N", "quadrupole_coupling_size_MHz": 3.26, "highest_NQR_line_MHz": 2.94}, "N3": {"Vzz_1e21_V_per_m2": 4.44, "asymmetry": 0.34, "Vzz_axis": "towards a neighbouring Ge", "isotope": "14N", "quadrupole_coupling_size_MHz": 2.19, "highest_NQR_line_MHz": 1.83}, "N4": {"Vzz_1e21_V_per_m2": 4.71, "asymmetry": 0.62, "Vzz_axis": "towards a neighbouring Ge", "isotope": "14N", "quadrupole_coupling_size_MHz": 2.33, "highest_NQR_line_MHz": 2.11}}}, "structure": {"cell": {"a": 11.927, "b": 3.425, "c": 8.448, "beta": 134.58}, "sites": [["Ba", "2a", 0, 0, 0], ["Mg", "2a", 0.1858, 0, 0.5604], ["Mg", "2a", 0.3807, 0, 0.202], ["Mg", "2a", 0.6517, 0, 0.8329], ["Ge", "2a", 0.8116, 0, 0.4483], ["N", "2a", 0.259, 0, 0.8624], ["N", "2a", 0.4059, 0, 0.6244], ["N", "2a", 0.6205, 0, 0.3739], ["N", "2a", 0.7862, 0, 0.2087]], "relaxed_in": "r²SCAN", "starting_structure": "a calculated one, made by putting other elements into a structure from the Materials Project or the Crystallography Open Database and relaxing it with the learned potential PET-OMat"}, "ground_state": {"method": "r²SCAN", "program": "dft", "energy_above_hull_meV_per_atom": 17, "magnetic_order": "none"}, "notes_on_the_results": {"notes": ["By Löwdin's projections, N2's p orbital along the axis of Vzz holds 1.27 electrons, and the two across it 1.61 each on average; N3's p orbital along the axis of Vzz holds 1.43 electrons, and the two across it 1.64 each on average; N4's p orbital along the axis of Vzz holds 1.40 electrons, and the two across it 1.64 each on average. These counts move charge from anions to cations, so they compare only between sites with like neighbours, and to about 0.03 electron. In our tests such counts followed large changes of a gradient, but not always those of about 10%."]}, "run_times": {"this_property": ["r²SCAN single point with electric field gradients (9 atoms, 375 k-points): 17 s on 4 vCPUs (AMD EPYC).", "r²SCAN single point (9 atoms, 375 k-points): 21 s on 4 vCPUs (AMD EPYC).", "Together these used 2.5 vCPU-minutes."]}}